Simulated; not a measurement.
{"material": "amorphous Si₈₉Al₁₁ oxynitride with 66% N", "family": "silicate glasses and oxynitrides", "design": {"base": "Si", "second": "Al", "second_percent": 11, "third": null, "third_percent": 0, "fourth": null, "fourth_percent": 0, "nitrogen": 66}, "nominal_atomic_percent": {"Al": 4.47, "N": 39.2, "O": 20.19, "Si": 36.14}, "method": "One cell of this glass, which learned potentials quenched from the melt and DFT then relaxed. One cell's values scatter about the glass's. Springs kept the hot anions from pairing. So fast a quench leaves more disorder than a real glass has, and the composition may really crystallise or unmix. VASP then calculated the cells in r²SCAN+rVV10 at one k-point, without spin. A cell counts as relaxed if no force is over 0.15 eV/Å. A learned potential proposes how the ions follow a strain or a field, and directions in which it slides are pinned. That can leave one cell's modulus a fifth too high. The moduli are Voigt's averages, an upper bound. Neighbours are counted within 1.32 times the cation's usual distance to its three nearest anions, and their means are over the cations. The mean bond length averages each kind of bond's median. The formation energy is from the elements' crystals and molecules, whose runs had their own cutoff and k-meshes, with no correction. The electrons' responses are plain r²SCAN's. The spectrum is of independent electrons on a finer mesh, with the empty bands raised by HSE06's shift. Tauc's line is fitted where α is 30,000 to 200,000 per cm, and no gap is given where it ends well below the cells' lowest transitions. The index is at 633 nm, from ε∞ in a finite field, with that spectrum's dispersion.", "check_against_measurements": {"summary": "Against measurements on dense films and bulk glasses of oxides and oxynitrides, this method's mean error, and its root-mean-square error in a change, were: density 1% low and 5% (45 cases); Young's modulus 18% low and 21% (29 cases); index 1% high and 3% (34 cases); dielectric constant κ 3% low and 37% (76 cases); Tauc gap 13% low and 23% (31 cases, and 1 with no value). Over amorphous materials of all sorts, they were 1% high and 2% for 50 bond lengths, and 1% high and 13% for 53 coordination numbers. No formation energy or thermal conductivity was compared.", "properties": {"density": {"bar": "met", "least_change_taken_as_resolved": "12%"}, "Young's modulus": {"bar": "missed, with an error in a change of 21% (23% among films), against a bar of 11% and 64% for predicting no change", "least_change_taken_as_resolved": "26%"}, "refractive index": {"bar": "missed, with an error in a change of 4.1% among films, against a bar of 3.5% and 19% for predicting no change", "least_change_taken_as_resolved": "7%"}, "dielectric constant κ": {"bar": "missed, with an error in a change of 37% (45% among films), against a bar of 15% and 90% for predicting no change", "least_change_taken_as_resolved": "45%"}, "Tauc gap": {"bar": "missed, with an error in a change of 23%, against a bar of 9% and 39% for predicting no change", "least_change_taken_as_resolved": "26%"}, "mean bond length": {"bar": "missed, with an error in a change of 2.7% among films, against a bar of 2% and 22% for predicting no change", "least_change_taken_as_resolved": "4%"}, "mean coordination number": {"bar": "missed, with an error in a change of 13% (15% among films), against a bar of 10% and 69% for predicting no change", "least_change_taken_as_resolved": "17%"}}}, "atoms_in_the_cell": {"Al": 5, "N": 39, "O": 21, "Si": 36}, "density_g_per_cm3": 2.785, "youngs_modulus_gpa": 144.792, "mean_coordination": 4.0, "mean_bond_length_angstrom": 1.732, "formation_energy_ev_per_atom": -1.605, "bulk_modulus_gpa": 90.353, "shear_modulus_gpa": 58.719, "failures": [], "structure_from_the_learned_potential": {"cubic_cell_side_angstrom": 10.685, "positions_angstrom": {"Al": [[6.779, 9.8, 8.999], [7.724, 8.826, 6.038], [2.719, 8.536, 2.615], [0.893, 5.984, 3.883], [4.141, 6.782, 4.869]], "N": [[8.499, 0.773, 4.916], [6.168, 8.104, 8.435], [9.858, 3.265, 1.842], [5.404, 2.453, 7.231], [1.505, 8.466, 6.198], [3.151, 2.956, 5.632], [2.375, 5.856, 5.085], [9.375, 8.596, 1.747], [7.677, 4.018, 0.779], [3.222, 6.827, 9.615], [0.499, 1.602, 3.636], [5.421, 0.299, 8.694], [8.568, 1.58, 10.565], [8.138, 8.797, 9.866], [2.208, 10.341, 2.362], [4.102, 6.946, 6.77], [0.812, 2.433, 6.863], [2.267, 2.498, 1.722], [0.687, 7.487, 2.812], [4.094, 4.5, 7.847], [7.024, 10.278, 1.025], [8.874, 8.039, 4.65], [5.049, 3.424, 1.399], [6.805, 1.588, 2.714], [2.856, 0.278, 10.392], [4.003, 7.728, 1.542], [2.749, 0.753, 7.936], [8.625, 7.584, 7.211], [8.099, 6.057, 9.626], [0.258, 6.912, 10.362], [2.102, 0.133, 5.402], [7.363, 4.438, 3.149], [10.216, 10.573, 6.89], [0.999, 4.21, 3.63], [1.616, 6.293, 7.882], [3.362, 8.397, 4.286], [9.492, 5.889, 1.384], [7.341, 10.437, 7.133], [0.023, 9.902, 4.16]], "O": [[8.971, 1.882, 7.642], [10.64, 6.277, 5.541], [6.426, 3.969, 9.214], [1.466, 8.995, 9.089], [6.177, 8.168, 5.719], [5.801, 0.802, 5.314], [3.07, 5.168, 1.013], [5.407, 6.713, 3.631], [8.116, 5.444, 5.523], [5.508, 5.912, 0.041], [7.266, 2.956, 5.207], [3.602, 4.243, 3.415], [5.452, 4.676, 5.386], [4.171, 2.473, 9.692], [5.586, 9.466, 3.039], [9.226, 0.444, 2.341], [4.262, 9.526, 6.719], [6.822, 7.692, 1.58], [0.363, 0.831, 9.233], [4.483, 0.769, 1.621], [9.938, 4.119, 9.943]], "Si": [[9.659, 5.702, 10.305], [2.243, 1.705, 6.547], [8.124, 0.85, 1.255], [7.012, 1.536, 4.496], [1.429, 6.747, 6.294], [3.527, 3.81, 1.827], [0.727, 2.927, 2.558], [5.236, 8.15, 7.038], [3.398, 6.052, 8.049], [5.829, 0.778, 7.054], [1.722, 10.618, 9.158], [9.03, 6.757, 5.806], [5.819, 0.095, 2.132], [1.493, 0.235, 3.735], [3.033, 9.246, 5.662], [7.013, 4.509, 4.824], [9.155, 3.054, 0.241], [8.715, 4.597, 2.103], [9.765, 0.696, 3.81], [4.549, 3.664, 6.364], [3.974, 6.424, 0.418], [7.847, 8.745, 0.851], [10.436, 7.301, 1.317], [2.461, 4.153, 4.557], [10.569, 1.482, 7.799], [6.828, 5.083, 10.298], [5.465, 7.86, 2.507], [0.576, 9.816, 5.873], [1.576, 7.353, 9.284], [6.49, 3.351, 2.037], [5.056, 3.354, 8.686], [3.934, 0.936, 9.197], [7.787, 7.525, 8.728], [9.918, 8.5, 3.397], [8.702, 0.622, 6.644], [2.882, 0.856, 1.31]]}}, "structure_relaxed_by_dft": {"cubic_cell_side_angstrom": 10.654, "positions_angstrom": {"Al": [[6.765, 9.762, 8.99], [7.676, 8.754, 6.026], [2.711, 8.509, 2.624], [0.916, 5.989, 3.861], [4.194, 6.784, 4.876]], "N": [[8.453, 0.805, 4.902], [6.165, 8.061, 8.419], [9.827, 3.25, 1.837], [5.329, 2.396, 7.206], [1.533, 8.462, 6.176], [3.126, 2.959, 5.608], [2.409, 5.86, 5.054], [9.349, 8.583, 1.74], [7.662, 3.989, 0.768], [3.198, 6.819, 9.602], [0.491, 1.624, 3.634], [5.408, 0.275, 8.703], [8.602, 1.551, 10.493], [8.141, 8.768, 9.825], [2.18, 10.301, 2.362], [4.04, 6.964, 6.781], [0.8, 2.454, 6.88], [2.262, 2.481, 1.716], [0.711, 7.499, 2.801], [4.083, 4.488, 7.833], [6.994, 10.259, 0.988], [8.846, 8.023, 4.64], [5.044, 3.408, 1.333], [6.762, 1.586, 2.711], [2.832, 0.256, 10.376], [4.0, 7.712, 1.543], [2.739, 0.749, 7.926], [8.611, 7.541, 7.192], [8.083, 6.016, 9.602], [0.258, 6.894, 10.335], [2.099, 0.156, 5.392], [7.322, 4.427, 3.137], [10.171, 10.559, 6.865], [1.016, 4.228, 3.594], [1.592, 6.27, 7.861], [3.413, 8.407, 4.278], [9.477, 5.869, 1.392], [7.286, 10.364, 7.09], [0.014, 9.895, 4.158]], "O": [[8.903, 1.876, 7.626], [10.638, 6.283, 5.502], [6.411, 3.923, 9.171], [1.434, 8.972, 9.06], [6.135, 8.069, 5.703], [5.744, 0.778, 5.273], [3.053, 5.157, 1.013], [5.419, 6.667, 3.602], [8.117, 5.415, 5.495], [5.488, 5.887, 0.018], [7.162, 2.959, 5.193], [3.631, 4.203, 3.388], [5.416, 4.714, 5.402], [4.146, 2.452, 9.683], [5.631, 9.433, 3.041], [9.181, 0.446, 2.342], [4.324, 9.562, 6.684], [6.81, 7.664, 1.553], [0.342, 0.836, 9.216], [4.464, 0.743, 1.635], [9.944, 4.095, 9.907]], "Si": [[9.644, 5.67, 10.276], [2.224, 1.726, 6.55], [8.125, 0.833, 1.204], [6.954, 1.532, 4.481], [1.467, 6.744, 6.27], [3.527, 3.783, 1.797], [0.729, 2.932, 2.548], [5.217, 8.115, 7.046], [3.371, 6.028, 8.05], [5.734, 0.696, 7.016], [1.704, 10.594, 9.137], [9.025, 6.734, 5.783], [5.82, 0.101, 2.131], [1.479, 0.257, 3.731], [3.055, 9.257, 5.644], [6.971, 4.519, 4.807], [9.141, 3.033, 0.228], [8.683, 4.576, 2.101], [9.722, 0.727, 3.807], [4.524, 3.647, 6.348], [3.966, 6.41, 0.42], [7.832, 8.721, 0.833], [10.404, 7.285, 1.319], [2.475, 4.158, 4.52], [10.505, 1.489, 7.785], [6.805, 5.043, 10.255], [5.465, 7.838, 2.495], [0.574, 9.796, 5.866], [1.56, 7.335, 9.254], [6.463, 3.321, 2.026], [5.028, 3.316, 8.66], [3.926, 0.909, 9.195], [7.784, 7.485, 8.709], [9.888, 8.502, 3.391], [8.639, 0.613, 6.628], [2.864, 0.837, 1.319]]}}, "run_times": ["melt and quench on the learned potential PET-MAD-S 1.6 (with VASP's single points, to correct its pressure), 6 runs (101 atoms): 3,361 to 6,770 s each on 4 vCPUs (AMD EPYC, Intel Xeon).", "r²SCAN+rVV10 relaxation in VASP, 6 runs (101 atoms): 186 to 2,233 s each on 16 vCPUs (AMD EPYC, Intel Xeon).", "r²SCAN response to a field in VASP, 4 runs (101 atoms): 856 to 2,700 s each on 16 vCPUs (AMD EPYC).", "r²SCAN+rVV10 force constants in VASP, 4 runs (101 atoms): 381 to 851 s each on 16 vCPUs (AMD EPYC).", "r²SCAN+rVV10 elastic constants in VASP, 6 runs (101 atoms): 582 to 1,763 s each on 16 vCPUs (AMD EPYC, Intel Xeon).", "HSE06 levels in VASP, 4 runs (101 atoms): 121 to 171 s each on 16 vCPUs (AMD EPYC).", "r²SCAN optical spectrum in VASP, 4 runs (101 atoms): 444 to 641 s each on 16 vCPUs (AMD EPYC)."]}